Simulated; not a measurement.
{"formula": "YCuTe2", "space_group": "P3m1", "property": "point defect", "of": {"defect": "Zr on Y's site"}, "method": {"name": "r²SCAN+rVV10 supercell at one k-point, searched from several starting structures in PBEsol, corrected for its size, and set against HSE06's band edges", "program": "VASP 6.6.1, with our DFT code for the band edges and the permittivity, and pydefect 0.10.1 for the correction"}, "notes": ["Charges from +1 to −3 were calculated, in a supercell of 48 atoms whose images lie 11.0 Å apart. There, at one mean-value k-point, away from Γ, VASP relaxed 24 defect structures with PBEsol, and then, with r²SCAN+rVV10, the best at each charge that the defect held. A relaxation stops, often at its first step in the second functional, once it is predicted to gain under 4 meV more in the first or 8 meV in the second, and that gain is counted. One that runs out of steps may have up to 50 meV left. The size correction (after Kumagai and Oba) uses a static permittivity of 13.5 to 18.2 by axis.", "Where Zr has a partly filled d or f shell, its levels are less sure, since r²SCAN misplaces such a shell.", "The remaining notes are on the crystal's structure and ground state.", "r²SCAN+rVV10 puts Cu's and Ag's filled d levels too high, so such a compound's gap is typically 0.6 to 1.1 eV too narrow, and can close.", "With spin–orbit coupling a gap in r²SCAN+rVV10 is usually too narrow, so it needn't be nearer the real one than the gap without."], "caution": "Some of these results are doubtful; see the notes after them.", "values": {"host_band_gap_eV": 1.13, "stable_charges": [1, 0], "transition_levels": [{"charges": "+1/0", "above_valence_band_eV": 0.68, "below_conduction_band_eV": 0.44}], "formation_energy_with_fermi_level_at_valence_band_top_eV": {"+1": 0.48, "0": 1.17, "-1": 2.33, "-2": 3.7, "-3": 5.34}, "formation_energy_with_fermi_level_in_mid_gap_eV": 1.05, "growth_for_these_energies": {"favours_the_defect": "most", "chemical_potentials_from_elements_at_0_K_eV": {"Zr": -2.99, "Y": -3.92}, "in_equilibrium_with": ["the phases into which the crystal would decompose, in its place", "elemental Cu", "solid Cu₇Te₄ from OQMD", "solid Y₂Te₃ from the Materials Project", "solid Cu₂ZrTe₃ from the Materials Project"]}, "unpaired_electrons": {"+1": 0, "0": 1}, "capture_of_a_carrier": {"charge_before": 0, "captures": "hole", "zero_phonon_line_eV": 0.68, "relaxation_energy_eV": 0.13, "mean_phonon_energy_meV": 16, "huang_rhys_factor": 8.2, "classical_barrier_to_nonradiative_capture_eV": 0.56, "emission_peak_if_radiative_eV": 0.55, "emission_width_at_300_K_eV": 0.2}}, "structure": {"cell": {"a": 4.323, "c": 6.856}, "sites": [["Y", "1a", 0, 0, 0], ["Cu", "1b", "1/3", "2/3", 0.3732], ["Te", "1b", "1/3", "2/3", 0.7523], ["Te", "1c", "2/3", "1/3", 0.2771]], "relaxed_in": "r²SCAN+rVV10", "starting_structure": "a calculated one from the Open Quantum Materials Database"}, "ground_state": {"method": "r²SCAN+rVV10", "program": "our DFT code", "energy_above_hull_meV_per_atom": 29, "magnetic_order": "none"}, "notes_on_the_results": {"notes": ["Aligned by the mean electrostatic potential, HSE06's valence-band top lies 0.28 eV below r²SCAN+rVV10's, and its conduction-band bottom 0.09 eV above r²SCAN+rVV10's, whose gap is 0.76 eV with the supercell's settings. These values leave out spin–orbit coupling, which narrows the ground state's gap by 0.23 eV. Unless it is said below, a deep level stays put while those edges move, so its depth changes by that edge's shift.", "No negative state was found to be stable in the gap (though the crossing (0/−1) lies only 0.04 eV inside the conduction band).", "At a charge of +1, it has 6 Te at 2.87 to 3.08 Å and 3 Cu at 3.52 to 3.56 Å, where Y had 6 Te at 3.02 to 3.14 Å and 3 Cu at 3.57 Å. At a charge of 0, with one unpaired electron and 78% of the atoms' spin on one Zr, it has 6 Te at 2.92 to 3.11 Å and 3 Cu at 3.60 to 3.66 Å, where Y had 6 Te at 3.02 to 3.14 Å and 3 Cu at 3.57 Å.", "These energies put the crystal 29 meV per atom above its competing phases of other formulas, which is within the functional's error, so it is taken as level with them, which narrows the chemical potentials' range or fixes them.", "At a charge of 0 the defect can capture a hole from the valence-band top, which frees 0.68 eV. The atoms then move, by 2.4 amu^½ Å in mass-weighted distance, and give 0.13 eV to phonons, so the emission peaks at 0.55 eV. Of that relaxation, 0.05 eV is the correction for the cell's size, mostly for the ions' polarisation beyond it. The motion and its forces are only those within the cell. By the forces that set off that motion, the phonons' mean energy is 16 meV, and so the Huang–Rhys factor is 8.2. That makes the band 0.11 eV wide at half its height in the cold, and 0.20 eV at 300 K. The two states' parabolas cross 0.56 eV up, which is the classical barrier to capture without light. Any error in HSE06's gap passes into these energies. Stiff modes rule the phonons' mean energy, so the Huang–Rhys factor is a lower bound. In our tests in GaN, this method's emission peaks were 0.15 to 0.9 eV too low.", "At a charge of −3, where it isn't stable, the last carriers may be the band's own, which only so small a cell holds near the defect. Only the nearest neighbours are listed, so longer bonds may be left out.", "The remaining notes are on the crystal's structure and ground state.", "Another structure of this formula, one from the Materials Project in space group P2/m, lies 7 meV per atom below the crystal."], "on_the_method": {"known_error": "Twenty donors' levels were 0.15 eV from measured ones on average, but the seven deeper than 0.1 eV were 0.4 off and the worst 1.4; formation energies were 0.5 eV off for Schottky and Frenkel pairs, nearly all in halides, and a like calculation of neutral oxygen vacancies was 0.8 eV off."}}, "run_times": {"this_property": ["Our DFT code, r²SCAN single point, 2 runs (4 atoms): 6 s (108 k-points) and 9 s (450 k-points) on 4 vCPUs (AMD EPYC).", "Our DFT code, r²SCAN single point with band energies, 3 runs (4 atoms, 243 k-points): from 10 s (bands at 12 k-points) to 15 s (bands at 142 k-points) on 4 vCPUs (AMD EPYC), summing to 36 s.", "Our DFT code, HSE06 single point with band energies (4 atoms, 196 k-points, bands at 3 k-points): 43 s on 16 vCPUs (AMD EPYC).", "Our DFT code, HSE06 single point (4 atoms, 196 k-points): 27 s on 16 vCPUs (AMD EPYC).", "Our DFT code, r²SCAN single point with band energies (4 atoms, 240 k-points, bands at 4 k-points): 5 s on 4 vCPUs (AMD EPYC).", "Our DFT code, r²SCAN DFPT Γ-point phonons, permittivity and Born charges with their ground state (4 atoms, 196 k-points, 700-point k-mesh for the density and further k-points of its own for the field's response): 81 s on 4 vCPUs (AMD EPYC).", "pydefect, finite-size charge corrections, 37 runs: 2 to 3 s each on 4 vCPUs, summing to 81 s.", "Its runs, timed or not, include those on the perfect crystal, and any on an element, but not those behind its hull of competing phases."]}}